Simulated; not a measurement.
{"formula": "Au5In2Ge", "space_group": "P1", "property": "orbital make-up of the electronic states", "method": {"name": "r²SCAN, with Löwdin's projections of the states", "program": "our DFT code", "known_error": "In our tests on 61 crystals, our DFT code and VASP agreed within 0.05 eV on a centre and 1 point on a share nine times in ten, but another choice of orbitals often changes a share by 10 to 60% of itself, and typically moves a centre by 0.1 eV, or by 0.3 for an early metal's d and 0.7 for a metal's p."}, "notes": ["Our DFT code projects the states on free atoms' orbitals, made orthogonal by Löwdin's method, and our own script averages over energy, so counts and shares are approximate.", "A shell's centre is the mean energy of the middle 80% of its filled states, over all its element's atoms, and its marks are the means around their 10% and 90% points. Its count includes its share of the bonds, so a formally empty shell has one too.", "Energies are from the Fermi level, and states are counted down to −12 eV, or −17 for In 5s, In 5p, Ge 4s and Ge 4p. A shell may have gaps between its marks, so its centre is a mean and needn't be a level. Weight in a distant band can pull a mark far out, and the centre too.", "Densities of states are of both spins, and are converged to about 5%, except beside narrow peaks and in dips. Those at the Fermi level are averaged over about 0.1 eV, so beside a steep edge they take in its tail.", "The rest of the states lies in shells that aren't named, such as most elements' outer s, or in no orbital, as between the atoms. Most metals' empty p shells aren't projected on, so their neighbours' counts and shares take in part of that weight.", "These states are calculated without spin–orbit coupling, which would split Au 5d and In 5p."], "caution": "The crystal's structure or ground state is in some doubt; see the notes after the results.", "values": {"filled_shells": {"Au 5d": {"electrons_per_atom": 9.7, "centre_eV": -4.68, "lower_mark_eV": -6.2, "upper_mark_eV": -2.9}, "In 5s": {"electrons_per_atom": 1.4, "centre_eV": -5.31, "lower_mark_eV": -8.4, "upper_mark_eV": -0.9}, "In 5p": {"electrons_per_atom": 2.0, "centre_eV": -3.96, "lower_mark_eV": -8.1, "upper_mark_eV": -0.6}, "Ge 4s": {"electrons_per_atom": 1.8, "centre_eV": -7.96, "lower_mark_eV": -10.4, "upper_mark_eV": -1.8}, "Ge 4p": {"electrons_per_atom": 2.6, "centre_eV": -3.81, "lower_mark_eV": -7.2, "upper_mark_eV": -0.6}}, "states_at_the_fermi_level_per_eV_per_atom": 0.31, "mean_states_per_eV_per_atom_in_ranges_from_the_fermi_level": {"−1.5 to 0 eV": 0.35, "−0.3 to 0 eV": 0.34, "0 to 0.3 eV": 0.29, "0 to 1.5 eV": 0.31}, "shares_at_the_fermi_level_percent": {"In 5p": 26, "Au 5d": 17, "Ge 4p": 17, "In 5s": 11, "Ge 4s": 2, "the rest": 25}, "states_at_the_fermi_level_per_eV_per_atom_of_its_element": {"Au 5d": 0.086, "In 5s": 0.13, "In 5p": 0.32, "Ge 4s": 0.061, "Ge 4p": 0.43}}, "structure": {"cell": {"a": 5.468, "b": 5.483, "c": 5.551, "alpha": 98.94, "beta": 100.92, "gamma": 99.83}, "sites": [["Au", "1a", 0, 0, 0], ["Au", "1a", 0.075, 0.1158, 0.5231], ["Au", "1a", 0.5067, 0.1034, 0.9427], ["Au", "1a", 0.6296, 0.7304, 0.5419], ["Au", "1a", 0.9336, 0.4709, 0.8758], ["In", "1a", 0.0894, 0.5981, 0.3987], ["In", "1a", 0.4765, 0.6109, 1.0153], ["Ge", "1a", 0.5395, 0.1747, 0.434]], "relaxed_in": "r²SCAN", "starting_structure": "a calculated one from the Alexandria database"}, "ground_state": {"method": "r²SCAN", "program": "our DFT code", "energy_above_hull_meV_per_atom": 67, "magnetic_order": "none"}, "notes_on_the_results": {"notes": ["Within 1.5 eV of the Fermi level the density of states, per eV and atom and averaged over about 0.1 eV, is highest (0.40) at the lower end of that range. Within 1.5 eV of the Fermi level it is lowest (0.29) at the upper end of that range.", "The remaining notes are on the crystal's structure and ground state.", "The crystal's relaxation moved far from the starting structure."]}, "run_times": {"this_property": ["Our DFT code, r²SCAN single point with density of states (8 atoms, 7×7×7 k-mesh, 2,028-point k-mesh for the density of states): 1.9 min on 16 vCPUs (Intel Xeon)."]}}